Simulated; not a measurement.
{"formula": "Li2Si2O5", "space_group": "Ccc2", "property": "lattice thermal conductivity", "of": {"temperature_K": 300}, "method": {"name": "the phonons' Boltzmann equation with three-phonon, four-phonon and isotope scattering, and wave-like tunnelling between branches, on forces from r²SCAN", "program": "The DFT code, phono3py 4.13 and FourPhonon 1.3, with our own scripts for the force constants", "known_error": "In our test of r²SCAN near 300 K on 44 crystals that are bonded in three dimensions, it lay typically 13% above single crystals' measured values and 50% above polycrystals', and one in ten was off by a factor of 2."}, "notes": ["The conductivity is a mean over directions, for the perfect lattice as it is at 0 K, whether or not that survives to this temperature.", "The force constants were fitted to the forces in 78 randomly displaced supercells, with Born charges found by perturbation theory with r²SCAN.", "The strongest bonds set the cubic forces' share, which says little of a loosely held atom.", "The carriers' medians are weighted by the heat that each mode carries, and that of the free path needn't be the product of the other two. These medians follow whichever modes still carry the heat, so more scattering can raise them.", "Branches are counted from the lowest at each wavevector.", "The phonons' mesh has 378 wavevectors, and a listed mode's share of the heat is that of all its equivalent wavevectors together. The modes nearest Γ also stand for the longer waves that the mesh misses, so their shares, and those of the lowest frequencies, depend on the mesh.", "Tunnelling between branches is in the conductivity, and is left out of the shares of the heat and of the medians.", "An element's sites are numbered in the order in which the structure lists them.", "Wavevectors q are in the reciprocal axes of the conventional cell. After ≡ comes the shortest equivalent one.", "The remaining notes are on the crystal's structure and ground state.", "The gap in r²SCAN is typically 20 to 30% too narrow, by our tests."], "values": {"conductivity_W_per_m_K": 8.7, "conductivity_by_axis_W_per_m_K": {"a": 8.4, "b": 6.6, "c": 11}, "isotopically_pure_conductivity_W_per_m_K": 8.8, "conductivity_in_100_nm_grains_W_per_m_K": 5.2, "conductivity_by_axis_within_one_100_nm_grain_W_per_m_K": {"a": 5.3, "b": 3.9, "c": 6.5}, "frequency_below_which_heat_is_carried_in_100_nm_grains_cm-1": {"50%": 107, "90%": 335}, "percent_of_heat_by_the_lowest_three_branches_in_100_nm_grains": 54, "lattice_thermal_diffusivity_mm2_per_s": 3.8, "isochoric_heat_capacity_MJ_per_m3_K": 2.32, "heat_carriers": {"median_free_path_nm": 77, "median_speed_km_per_s": 4.1, "median_lifetime_ps": 15, "percent_of_heat_capacity_that_carries_half_the_heat": 0.48}, "frequency_below_which_heat_is_carried_cm-1": {"50%": 67, "90%": 271}, "percent_of_heat_by_frequency_cm-1": {"0 to 50": 24, "50 to 100": 44, "100 to 150": 10, "150 to 200": 6, "200 to 250": 5, "250 to 300": 4, "300 to 350": 3, "350 to 400": 2, "over 400": 3}, "percent_of_heat_by_branch": {"1": 26, "2": 31, "3": 15, "4": 3, "5": 2, "6": 2, "7 to 54": 21}, "modes_that_carry_the_most_heat": [{"branch": 2, "at": "q = (0, 0, 1/9)", "equivalent_wavevectors": 2, "frequency_cm-1": 40, "speed_km_per_s": 5.0, "lifetime_ps": 83, "percent_of_heat": 5.0}, {"branch": 1, "at": "q = (0, 0, 1/9)", "equivalent_wavevectors": 2, "frequency_cm-1": 32, "speed_km_per_s": 4.1, "lifetime_ps": 99, "percent_of_heat": 3.9}, {"branch": 2, "at": "q = (1/7, 1/3, 1/9)", "equivalent_wavevectors": 8, "frequency_cm-1": 65, "speed_km_per_s": 4.5, "lifetime_ps": 24, "percent_of_heat": 3.7}, {"branch": 1, "at": "q = (1/7, 1/3, 1/9)", "equivalent_wavevectors": 8, "frequency_cm-1": 55, "speed_km_per_s": 4.0, "lifetime_ps": 30, "percent_of_heat": 3.5}, {"branch": 1, "at": "q = (0, 1/3, 0)", "equivalent_wavevectors": 2, "frequency_cm-1": 31, "speed_km_per_s": 4.1, "lifetime_ps": 91, "percent_of_heat": 3.5}, {"branch": 2, "at": "q = (1/7, 0, 0)", "equivalent_wavevectors": 2, "frequency_cm-1": 42, "speed_km_per_s": 5.0, "lifetime_ps": 50, "percent_of_heat": 3.2}, {"branch": 2, "at": "q = (1/7, 1/3, 0)", "equivalent_wavevectors": 4, "frequency_cm-1": 52, "speed_km_per_s": 4.5, "lifetime_ps": 38, "percent_of_heat": 3.2}, {"branch": 3, "at": "q = (0, 0, 1/9)", "equivalent_wavevectors": 2, "frequency_cm-1": 63, "speed_km_per_s": 7.7, "lifetime_ps": 20, "percent_of_heat": 2.8}], "heat_capacity_weighted_anharmonic_linewidth_percent_of_frequency": 1.5, "cubic_forces_at_classical_thermal_displacements_percent_of_harmonic": 14, "four_phonon_percent_of_heat_carrying_phonons_scattering": 15, "tunnelling_percent_of_conductivity": 7}, "structure": {"cell": {"a": 5.805, "b": 14.633, "c": 4.779}, "sites": [["Li", "8d", 0.1518, 0.0572, 0], ["Si", "8d", 0.1557, 0.3521, 0.5021], ["O", "4c", 0.25, 0.25, 0.5604], ["O", "8d", 0.0942, 0.3626, 0.1664], ["O", "8d", 0.169, 0.0713, 0.5972]], "relaxed_in": "r²SCAN", "starting_structure": "a measured one from the Crystallography Open Database"}, "ground_state": {"method": "r²SCAN", "program": "dft", "energy_above_hull_meV_per_atom": 0, "magnetic_order": "none"}, "notes_on_the_results": {"notes": ["The conductivity would be 21% higher without four-phonon scattering, and unchanged in the relaxation-time approximation.", "Our own correction for the longest sound waves, which phono3py's mesh samples poorly, gives 18% of the conductivity.", "The grains' walls are taken to scatter every phonon. The conductivity in grains includes 0.58 W/(m K) of tunnelling, which was calculated again with the walls' scattering added to the modes' widths. The values by axis within one grain include tunnelling.", "Tunnelling isn't calculated again for the mean values without four-phonon scattering and with one isotope of each element, but is held at 0.58 W/(m K).", "By the fitted force constants, the lowest optical mode at Γ is 131 cm⁻¹, with 77% of its kinetic energy on O (32% on O2 and 26% on O3) and 17% on Si; and the lowest mode of the waves that double the cell, at the zone-boundary point q = (1, 0, 0) ≡ (0, 1, 0), is 68 cm⁻¹, with 66% of its kinetic energy on O (43% on O3 and 13% on O2) and 25% on Si. A mode can be low because its atoms are heavy, so these shares needn't show which atom is held most loosely.", "A separate calculation of its harmonic spectrum, by frozen waves, found no imaginary mode at its own wavevectors."]}, "run_times": {"this_property": ["Drawing of randomly displaced supercells: 2 s on 4 vCPUs (AMD EPYC).", "r²SCAN single point, 28 runs: from 12 s (72 atoms, 4 k-points) to 21 s (54 atoms, 2×2×2 k-mesh) on 4 vCPUs (AMD EPYC), summing to 7.3 min.", "r²SCAN single point, 54 runs: from 6 s (90 atoms, 4 k-points) to 16 s (90 atoms, 12 k-points) on 16 vCPUs (AMD EPYC), summing to 8.2 min.", "r²SCAN DFPT permittivity and Born charges with their ground state (18 atoms, 48 k-points, further k-points of its own for the field's response): 14 s on 16 vCPUs (AMD EPYC).", "phono3py and FourPhonon, phonon Boltzmann transport with three-phonon scattering and randomly sampled four-phonon processes, after a fit of force constants to given forces (18 atoms, 378 three-phonon q-points): 4.9 min on 16 vCPUs (AMD EPYC).", "Together these used 4.0 vCPU-hours."]}}